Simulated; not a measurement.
{"formula": "La2NiIr3P4", "space_group": "P-4m2", "property": "magnetic moments under pressure", "method": {"name": "r²SCAN, from cells of slightly less and more volume with the shape and atoms relaxed, at 0 K", "program": "dft", "known_error": "In our tests of r²SCAN on three strongly magnetic metals, the net moment's fall with pressure was within 12% of the measured one in two of them, but three times too small in YFe₂, and in 29 crystals whose d ln m/d ln V was 1 or more, another meta-GGA found no magnetic order in half, and typically differed by a factor of two in the rest."}, "notes": ["The values leave out spin–orbit coupling."], "caution": "Some of these results are doubtful; see the notes after them.", "values": {"log_moment_slope_with_log_volume": null, "hydrostatic_bulk_modulus_GPa": null}, "structure": {"cell": {"a": 4.212, "c": 9.522}, "sites": [["La", "2g", 0, 0.5, 0.2535], ["Ni", "1a", 0, 0, 0], ["Ir", "1b", 0.5, 0.5, 0], ["Ir", "2g", 0, 0.5, 0.6111], ["P", "1c", 0.5, 0.5, 0.5], ["P", "1d", 0, 0, 0.5], ["P", "2g", 0, 0.5, 0.8676]], "relaxed_in": "r²SCAN", "starting_structure": "a calculated one from the Alexandria database"}, "ground_state": {"method": "r²SCAN", "program": "dft", "energy_above_hull_meV_per_atom": 41, "magnetic_order": "ferromagnetic", "kind_of_order_is_decided_in_this_method": false}, "notes_on_the_results": {"notes": ["Under pressure the cell's shape doesn't follow smoothly, so the numbers that follow may be far off, and don't count as results. With 2% less and more volume (steps of 0.02 in ln V), and the shape and atoms relaxed, in the same magnetic order, the pressure changes by +3.04 and −3.16 GPa, which is a bulk modulus of 155 GPa. Each 1% of volume changes a by 0.32% and c by 0.36%. The moments are lost when squeezed, so no slope is given. From the squeezed cell to the stretched one, the integral of the spin density's size is 0.000, 0.126 and 0.133 μB per atom.", "Its elastic constants didn't settle whether the structure is mechanically stable, and these results are for it with its symmetry kept.", "The remaining notes are on the crystal's structure and ground state.", "The magnetic order is undecided, since the lowest states are too close to rank with confidence. DFT often gives a metal weak moments that the real one lacks, so this one's may not be real.", "Spin–orbit coupling takes the ground state's largest spin moment from 0.64 to 0.19 μB."]}, "run_times": {"this_property": ["r²SCAN relaxation in a fixed cell, 8 runs (10 atoms, 576 k-points, spin-polarised): from 40 s (4 steps) to 2.0 min (8 steps) on 16 vCPUs (AMD EPYC), summing to 8.6 min."]}}